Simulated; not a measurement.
{"subject": "Diffusion of one Co adatom on Cu(100) with Au in a quarter of its top layer", "series": ["Adatoms on Cu(100) with Au in a quarter of its top layer, in which the adatom changes", "Co adatoms on Cu(100), with a solute in a quarter of its top layer, in which the solute changes"], "substrate": "The cell has Au₄Cu₇₆ and one adatom, in 10.07 × 10.07 Å at 90°, and is 22.6 Å high. It was cut from the fcc crystal (a = 3.561 Å in r²SCAN+rVV10), with close-packed rows along x, and its lowest 32 atoms are held. The added element's arrangement is a chosen model, p(2×2), and wasn't compared with others, such as mixed, clustered or misfitted ones. The clean slab was relaxed in each semilocal method, also from one random shake, which found nothing lower by over 0.02 eV. No other reconstruction was tried, whatever the real face does.", "method": {"r²SCAN+rVV10": "Plane-wave PAW in the DFT code, with a cutoff of 510 eV (the middle of a smooth one), 3 × 3 k-points centred on Γ, Gaussian smearing of 0.15 eV extrapolated to zero, and a dipole correction. Spin is collinear, with a free moment. Each site and saddle is converged to 0.03 eV/Å on DFT's own forces, and each saddle's DFT curvature along its path is negative or nearly zero, unless a doubt says otherwise. Forces had an SCF tolerance of 1e-6 eV an atom, which is looser than the default. Each energy had the default, and the program's search for lower electronic states.", "PBEsol": "Converged in the same way at its own lattice constant (+0.1%), with a cutoff of 420 eV. Its points began at r²SCAN+rVV10's, and it had no search of its own for other sites or paths.", "RPBE": "Converged in the same way at its own lattice constant (+3.2%), with a cutoff of 420 eV. Its points began at r²SCAN+rVV10's, and it had no search of its own for other sites or paths.", "search": "The learned potential PET-OMat-S v1.0.0, corrected to this case's 44 r²SCAN+rVV10 points, proposed the structures. From 9 unlike places it found 2 sites and traced 5 paths between sites, and 6 exchanges with one surface atom, of which DFT followed the lowest if it came within about 0.6 eV of the hops. Every energy here is DFT's, but which sites a saddle joins, and the stability of each point in other directions, rest on that corrected potential.", "left_out": "The energies have no zero-point or thermal part, and no spin–orbit coupling. The cell is neutral, and the surface has no defects but those named."}, "known_errors": ["No measurement on a strained, capped, alloyed or partly covered metal was compared. Against 87 measured barriers on flat faces, mostly of metals, r²SCAN+rVV10's median error is 26% (0.08 eV), more often too high than too low, which misses our mark of 20%. Between cases that share an adatom or a substrate and differ by over 0.1 eV, it has the right order in 169 of 186 pairs, with a mean error of 47% of the mean difference. The measurements have errors too, and those of different laboratories sometimes differ severalfold. On the 67 that all three have, the median errors are 25% in r²SCAN+rVV10, 26% in PBEsol and 19% in RPBE.", "Against 26 measured adsorption energies of metal atoms, nearly all on metals, r²SCAN+rVV10's median error is 26% (0.53 eV; always guessing the measured median gives 15%), and it binds too strongly in 21. That misses our mark of 10%.", "A harder search from other starts, begun on another potential, was made for 24 random cases of this sort. It changed none of 31 barriers by over 0.03 eV, and 2 more had a value in only one of the searches. Rearranged structures are only met by chance, and it met one over 0.1 eV below the usual search's lowest in 1 of those cases. In one its lowest site was 1.6 eV (20%) higher.", "In 15 random cases on flat metals, two more layers with a finer k-mesh and more vacuum changed barriers by a mean of 0.01 eV (2% of their mean size) and at most 0.03 eV, and adsorption energies by a mean of 0.04 eV (1% or less of their mean size) and at most 0.14 eV. In 1 case the larger cell gave no barrier. In one more the two cells' lowest sites were unlike structures, 2.8 eV apart.", "In 11 random cases on flat metals, a wider cell changed barriers by a mean of 0.01 eV (3% of their mean size) and at most 0.07 eV, and adsorption energies by a mean of 0.04 eV (1% of their mean size) and at most 0.11 eV. In one more the two cells' lowest sites were unlike structures, 1.1 eV apart."], "meanings": "An adsorption energy is from the clean slab and the free atom, and is negative where the atom binds. A barrier for hopping is the highest saddle on the lowest route that was found from the adatom's lowest site to a copy of it, less that site's energy. A structure counts as rearranged, and not as a site, if an atom of the slab has left its place, or if the adatom lies over 2 Å below where it would touch the slab from above (by covalent radii).", "energies_eV": {"adsorption energy": {"r²SCAN+rVV10": -3.318, "PBEsol": -3.605, "RPBE": -2.517}}, "not_found": ["r²SCAN+rVV10 has no barrier for exchange with a surface atom, as it didn't converge on a saddle at the top of the path.", "The barrier for hopping in the easiest direction isn't given in r²SCAN+rVV10, PBEsol and RPBE, as a structure that it uses has a whole endless row of the surface slid along, which only so small a cell allows."], "agreement_between_methods": ["The adsorption energy spans 1.088 eV among these 3 methods, or 35% of their mean size.", "They agree on the sign of each energy that more than one of them gives."], "sites_and_saddles_in_r²SCAN+rVV10": {"lowest site": {"place": "0.2 Å from a fourfold hollow", "nearest_neighbours_A": "1 Cu at 2.37, 2 Cu at 2.45, 1 Au at 2.54", "height_over_the_clean_slab's_outermost_atom_A": 1.49, "most_displaced_atom_of_the_slab": "Au, by 0.09 Å", "adatom's_Bader_charge_e": 0.26, "adatom's_Hirshfeld_moment_muB": 2.14, "cell's_moment_muB": 2.1, "change_in_the_work_function_eV": -0.31, "atoms_around_the_adatom_A": "Co 0.00 0.00 0.00; Cu -1.13 1.14 -1.74; Cu -1.08 -1.42 -1.68; Cu 1.43 1.08 -1.68; Au 1.48 -1.48 -1.45; Cu 0.17 -0.16 -3.50; Au -3.59 -1.42 -1.49; Au 1.42 3.59 -1.49; Cu -3.62 1.10 -1.70; Cu -1.10 3.63 -1.70"}, "saddle of the hop, whose barrier isn't given": {"energy_over_the_lowest_site_eV": 0.652, "place": "0.5 Å from a bridge", "nearest_neighbours_A": "1 Cu at 2.29, 1 Au at 2.50", "height_over_the_clean_slab's_outermost_atom_A": 1.77, "most_displaced_atom_of_the_slab": "Cu, by 0.17 Å", "adatom's_Bader_charge_e": 0.28, "adatom's_Hirshfeld_moment_muB": 2.2, "cell's_moment_muB": 2.25, "change_in_the_work_function_eV": -0.42, "adatom's_rough_share_of_the_motion_along_the_path": 0.8, "atoms_around_the_adatom_A": "Co 0.00 0.00 0.00; Cu 0.00 -0.77 -2.16; Au 0.00 1.80 -1.74; Cu -2.47 -0.75 -1.96; Cu 2.48 -0.75 -1.96; Cu -2.51 1.76 -1.95; Cu 2.51 1.76 -1.95; Au 0.00 -3.26 -1.75; Cu -1.28 0.52 -3.80; Cu 1.28 0.52 -3.80"}, "end of the exchange": {"nearest_neighbours_A": "1 Cu at 2.44, 1 Cu at 2.51, 1 Au at 2.53, 3 Cu at 2.56, 2 Cu at 2.57, 1 Au at 2.57", "height_over_the_clean_slab's_outermost_atom_A": -0.14, "most_displaced_atom_of_the_slab": "Cu, by 2.49 Å, with its neighbours 1 Cu at 2.35, 1 Cu at 2.42, 1 Co at 2.44, 1 Au at 2.52 Å", "place": "in the place of the atom that it pushed out", "adatom's_Bader_charge_e": 0.32, "adatom's_Hirshfeld_moment_muB": 1.94, "cell's_moment_muB": 1.98, "change_in_the_work_function_eV": -0.23, "atoms_around_the_adatom_A": "Co 0.00 0.00 0.00; Cu 1.44 1.12 1.62; Cu -2.51 0.00 -0.09; Au -0.01 -2.52 0.15; Cu -1.26 -1.24 -1.85; Cu -1.26 1.25 -1.84; Cu 1.26 -1.25 -1.85; Cu 2.56 -0.04 -0.09; Cu 1.26 1.26 -1.86; Au -0.06 2.56 0.20; Cu 2.50 2.52 -0.05; Cu -2.52 -2.51 -0.07; Cu 2.51 -2.53 -0.07; Cu -2.55 2.51 -0.07; Cu 0.00 0.00 -3.63"}, "other site 1": {"energy_over_the_lowest_site_eV": 0.211, "nearest_neighbours_A": "1 Cu at 2.34, 1 Cu at 2.35, 1 Cu at 2.49, 1 Au at 2.74", "height_over_the_clean_slab's_outermost_atom_A": 1.59, "most_displaced_atom_of_the_slab": "Au, by 1.11 Å, with its neighbours 1 Cu at 2.50, 1 Cu at 2.54, 2 Cu at 2.61, 1 Cu at 2.64, 1 Cu at 2.65, 1 Cu at 2.78, 1 Cu at 2.86 Å", "adatom's_Bader_charge_e": 0.24, "adatom's_Hirshfeld_moment_muB": 2.14, "cell's_moment_muB": 2.14, "change_in_the_work_function_eV": -0.3, "atoms_around_the_adatom_A": "Co 0.00 0.00 0.00; Cu -0.52 1.65 -1.58; Cu 1.00 -1.07 -1.84; Cu -1.53 -0.90 -1.75; Au 2.01 1.35 -1.30; Au -2.99 1.43 -1.33; Cu -0.27 0.20 -3.62; Cu 3.49 -0.96 -1.81; Au 0.95 -3.68 -1.60"}}, "clean_surface": {"work_function_eV": {"r²SCAN+rVV10": 4.79, "PBEsol": 4.83, "RPBE": 4.5}, "top_layer's_d_band_centre_from_the_Fermi_level_eV": {"r²SCAN+rVV10": {"Au": -4.26, "Cu": -2.52}}}, "free_atom": {"moment_muB": {"r²SCAN+rVV10": 3.0, "PBEsol": 3.0, "RPBE": 3.0}}, "run_times": ["r²SCAN+rVV10 relaxation of a bulk metal in the DFT code (1 atoms): 8 s on 8 vCPUs (AMD EPYC).", "r²SCAN+rVV10 relaxation of a clean slab (80 atoms): 375 s on 16 vCPUs (AMD EPYC).", "search for sites and paths on the learned potential PET-OMat-S v1.0.0 (81 atoms): 378 s on 8 vCPUs (AMD EPYC).", "r²SCAN+rVV10 single points that steer the search in the DFT code, 11 runs (81 atoms): 439 to 1,637 s each on 16 vCPUs (AMD EPYC, AMD EPYC 9755).", "search for sites and paths on the learned potential PET-OMat-S v1.0.0, corrected to the DFT points so far, 4 runs (81 atoms): 206 to 771 s each on 8 vCPUs (AMD EPYC, Intel Xeon).", "r²SCAN+rVV10 points that settle a minimum, and its search for lower states, in the DFT code, 3 runs (81 atoms): 697 to 3,820 s each on 16 vCPUs (AMD EPYC, Intel Xeon).", "r²SCAN+rVV10 points that settle a saddle, and its search for lower states, in the DFT code (81 atoms): 1,527 s on 16 vCPUs (AMD EPYC).", "r²SCAN+rVV10 points that settle a saddle, and its search for lower states, in the DFT code, 2 runs (81 atoms): 672 to 1,109 s each on one H100.", "r²SCAN+rVV10 single point of a clean slab, with the search for lower states, in the DFT code (80 atoms): 897 s on 16 vCPUs (AMD EPYC 9755).", "r²SCAN+rVV10 states of a free atom in the DFT code (1 atoms): 152 s on 8 vCPUs (AMD EPYC).", "r²SCAN+rVV10 single points for the adatom's vibrations in the DFT code, 2 runs (81 atoms): 61 s each on one H100.", "PBEsol relaxation of a bulk metal in the DFT code (1 atoms): 7 s on 8 vCPUs (AMD EPYC).", "PBEsol relaxation of a clean slab, 2 runs (80 atoms): 21 to 342 s each on 16 vCPUs (AMD EPYC, Intel Xeon).", "PBEsol single point of a clean slab, with the search for lower states, in the DFT code (80 atoms): 307 s on 16 vCPUs (AMD EPYC).", "PBEsol states of a free atom in the DFT code (1 atoms): 26 s on 8 vCPUs (AMD EPYC).", "PBEsol points that settle a minimum, and its search for lower states, in the DFT code, 2 runs (81 atoms): 33 to 53 s each on one H100.", "PBEsol points that settle a saddle, and its search for lower states, in the DFT code (81 atoms): 56 s on one H100.", "RPBE relaxation of a bulk metal in the DFT code (1 atoms): 6 s on 8 vCPUs (AMD EPYC).", "RPBE relaxation of a clean slab, 2 runs (80 atoms): 36 to 326 s each on 16 vCPUs (AMD EPYC).", "RPBE single point of a clean slab, with the search for lower states, in the DFT code (80 atoms): 225 s on 16 vCPUs (AMD EPYC).", "RPBE states of a free atom in the DFT code (1 atoms): 30 s on 8 vCPUs (AMD EPYC).", "RPBE points that settle a minimum, and its search for lower states, in the DFT code, 2 runs (81 atoms): 47 to 82 s each on one H100.", "RPBE points that settle a saddle, and its search for lower states, in the DFT code (81 atoms): 43 s on one H100."]}